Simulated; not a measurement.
{"formula": "Pd14ZnBi", "space_group": "P4/mmm", "property": "optical response and colour of a metal", "method": {"name": "r²SCAN", "program": "dft", "known_error": "In our tests on 21 metals, its reflectance near 633 nm missed the measured one by 4 percentage points in the median, but by 19 to 28 in copper, TiN and AuAl₂, and in an earlier test by 38 in VN."}, "notes": ["The spectrum is that of independent particles, without local fields or spin–orbit coupling. The free electrons' damping isn't calculated, but taken as 0.1 eV. The transitions between bands are smeared by 0.1 eV, and their lifetimes, which would smooth peaks and dips, are left out.", "A reflectance is a flat surface's at normal incidence, and the colour is that of its mirror reflection in daylight. They and ε are means over polarisations. The film is free-standing and has that mean ε, and the sunlight is AM1.5G. The sphere is far smaller than the wavelength, and a value for a range is a mean over photon energy.", "The lowest plasmon is taken as the first energy at which ε₁ rises through zero with an ε₂ under 2, or under 5 if that zero is sharp."], "values": {"unscreened_plasma_energy_of_free_electrons_eV": 3.82, "least_unscreened_plasma_energy_over_polarisations_eV": 3.6, "polarisation_of_plasmon_and_onset": "none, as they are those of the mean ε", "lowest_plasmon_eV": null, "interband_onset_eV": null, "reflectance_percent": {"450 nm": 59, "550 nm": 64, "633 nm": 69, "650 nm": 69}, "permittivity_at_633_nm": {"ε1": -13, "ε2": 20}, "interband_ε2": {"0.5 eV": 117, "0.75 eV": 73, "1 eV": 52, "1.25 eV": 37, "1.5 eV": 29, "2 eV": 18, "3 eV": 11, "5 eV": 5.6}, "plasmonic_quality_−ε1/ε2_at_633_nm": 0.67, "colour_CIELAB": {"L*": 84, "a*": 2, "b*": 4, "C*": 5}, "sunlight_absorbed_by_an_opaque_piece_percent": 31, "daylight_through_a_10_nm_film_percent": 25, "width_of_hyperbolic_range_eV": 0.0, "absorption_of_a_small_sphere_in_water_um2_per_um3": {"400 to 700 nm": 17, "700 to 1350 nm": 3.7}, "mean_interband_ε2_from_800_to_2500_nm": 56}, "structure": {"cell": {"a": 5.644, "c": 7.713}, "sites": [["Pd", "1a", 0, 0, 0], ["Pd", "1c", 0.5, 0.5, 0], ["Pd", "2e", 0, 0.5, 0.5], ["Pd", "2f", 0, 0.5, 0], ["Pd", "8r", 0.2456, 0.2456, 0.2497], ["Zn", "1b", 0, 0, 0.5], ["Bi", "1d", 0.5, 0.5, 0.5]], "relaxed_in": "r²SCAN", "starting_structure": "a calculated one from the Alexandria database"}, "ground_state": {"method": "r²SCAN", "program": "dft", "energy_above_hull_meV_per_atom": 21, "magnetic_order": "none"}, "notes_on_the_results": {"notes": ["The free electrons' plasma energy is 3.82 eV (3.9 across c and 3.6 along c). The mean ε₁ first rises through zero at 7.28 eV, but with an ε₂ of 2.7 that is too damped to count as a plasmon. With such a loss a zero counts only if its width is under a fifth of its energy, and this one's width is 4.71 eV. The mean ε has no plasmon up to 24 eV.", "The mean ε₂ of the transitions between bands is already over 1 at 0.3 eV, the lowest energy that is looked at, so no onset is given.", "At 633 nm, depending on the polarisation, it reflects 67% across c and 71% along c, a contrast of 4 points.", "The absorption of a small sphere of it in water has no strong, clear peak between 0.5 and 5 eV, but rises to 87 μm² per μm³ by 5 eV. The sphere's plasmon needs ε₁ near −3.5 and a small ε₂.", "From 7.26 eV to 7.34 eV, ε₁ is negative for one polarisation and positive for another. But to count as hyperbolic it has to be larger in size than ε₂ in both, and no such range is 0.05 eV wide. Within that stretch it comes nearest at 7.29 eV, where ε is 0.04 + 2.7i across c and −0.03 + 2.5i along c."]}, "run_times": {"this_property": ["r²SCAN single point with independent-particle optics (16 atoms, 256 k-points, 287 bands, k·p interpolation between the k-points): 8.3 min on 4 vCPUs (Intel Xeon)."]}}